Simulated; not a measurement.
{"formula": "Ba8AuSb5", "space_group": "I-4", "property": "effective masses", "method": {"name": "r²SCAN+rVV10 without spin–orbit coupling or phonons, as the bare bands' conductivity masses, averaged over each edge's carriers at 300 K", "program": "The DFT code and BoltzTraP2 26.3.1", "known_error": "In our tests against HSE06 with spin–orbit coupling, r²SCAN's mean masses were 8% off for the electrons of 12 semiconductors and 13% off for the holes of nine, which were mostly too light."}, "notes": ["A carrier's mass is the harmonic mean over directions.", "The distance to the next band is the least at one k-point, among the states within 0.1 eV of the edge.", "Spin–orbit coupling on its heavy atoms can change the masses markedly.", "Coordinates of k are in the reciprocal axes of the conventional cell.", "The remaining notes are on the crystal's structure and ground state.", "Without spin–orbit coupling, a narrow gap in r²SCAN+rVV10 of a compound of Sb, Te, Hg or Tl can be too wide as well as too narrow.", "With spin–orbit coupling a gap in r²SCAN+rVV10 is usually too narrow, so it needn't be nearer the real one than the gap without."], "values": {"electron_mass_mₑ": 1.4, "electron_masses_by_direction_mₑ": {"in the ab plane": 17, "along c": 0.5}, "electron_density_of_states_mass_mₑ": 6.4, "effective_density_of_conduction_states_at_300_K_per_cm3": 4.1e+20, "conduction_bottom_at": "zone-boundary point k = (0.5, 0, 0.5)", "distance_to_the_next_conduction_band_eV": 0.04, "hole_mass_mₑ": 1.3, "hole_masses_by_direction_mₑ": {"in the ab plane": 1.1, "along c": 2.0}, "hole_density_of_states_mass_mₑ": 3.1, "effective_density_of_valence_states_at_300_K_per_cm3": 1.3e+20, "valence_top_at": "near k = (0.29, 0.05, 0)", "distance_to_the_next_valence_band_eV": 0.01}, "structure": {"cell": {"a": 10.411, "c": 10.387}, "sites": [["Ba", "8g", 0.0737, 0.1814, 0.3108], ["Ba", "8g", 0.0754, 0.3285, 0.9495], ["Au", "2a", 0, 0, 0], ["Sb", "2c", 0, 0.5, 0.25], ["Sb", "8g", 0.1285, 0.2518, 0.6286]], "relaxed_in": "r²SCAN+rVV10", "starting_structure": "a calculated one from the Alexandria database"}, "ground_state": {"method": "r²SCAN+rVV10", "program": "dft", "energy_above_hull_meV_per_atom": 0, "magnetic_order": "none"}, "run_times": {"this_property": ["r²SCAN+rVV10 single point with band energies, 6 runs (14 atoms, 45 k-points): from 11 s (bands at 18 k-points) to 1.9 min (bands at 320 k-points) on 16 vCPUs (AMD EPYC), summing to 6.5 min.", "r²SCAN+rVV10 single point with band energies (14 atoms, 45 k-points, bands at 2 k-points): 18 s on 4 vCPUs (AMD EPYC).", "BoltzTraP2, band interpolation and Boltzmann transport (14 atoms, 8 bands, 634 irreducible k-points): 9 s on 4 vCPUs (AMD EPYC).", "Together these used 1.8 vCPU-hours."]}}